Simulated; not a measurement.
{"series": "Exchange of H in SiH3Z with HF, in the gas", "what_changes": "the ligand Z, which stays", "about": "These values are gathered from the members' own records, and the series may have further members that aren't given here. A pair of members is compared in the methods that have both. The methods disagree on it if two put it in opposite orders, each by more than any stated margin, and it's otherwise too close to tell if one is within that margin. Signs are counted likewise. A percentage is null where the mean size is within the margin. Agreement between methods doesn't show that they're right.", "quantities": [{"quantity": "the reaction's enthalpy at 298 K, in kJ/mol", "methods_and_checks": ["Single points, in Gaussian bases, on PBE0-D3(BJ) structures, with shared vibrational and spin–orbit terms. CCSD(T) is in a triple-zeta basis, with MP2's correction to quadruple zeta. A member may never have been made. The check that follows covers only the members that are marked as within it. On 30 measured exchange enthalpies (nearly all the mean, per ligand, of replacing all of a centre's halides, methyls or hydrides with HF or water), ωB97M-V is off by a mean of 5 kJ/mol (11%), and passes the marks that were set beforehand."], "members": [{"member": "SiH4 (Z = H)", "note": "It's within the check.", "ωB97M-V": -110.1, "PBE0-D3(BJ)": -100.1, "r²SCAN-D4": -114.2, "ωB97M(2)": -109.4, "CCSD(T)": -111.6}, {"member": "SiH3Me (Z = Me)", "note": "It's within the check.", "ωB97M-V": -123.5, "PBE0-D3(BJ)": -113.2, "r²SCAN-D4": -128.2, "ωB97M(2)": -122.1, "CCSD(T)": -123.8}, {"member": "SiH3(SiH3) (Z = SiH3, silyl)", "note": "It's within the check.", "ωB97M-V": -103.5, "PBE0-D3(BJ)": -93.2, "r²SCAN-D4": -107.5, "ωB97M(2)": -102.2, "CCSD(T)": -103.6}, {"member": "SiH3Cl (Z = Cl)", "note": "It's within the check.", "ωB97M-V": -125.6, "PBE0-D3(BJ)": -115.4, "r²SCAN-D4": -131.5, "ωB97M(2)": -124.7, "CCSD(T)": -126.6}, {"member": "SiH3(NMe2) (Z = NMe2, dimethylamido)", "note": "It's within the check.", "ωB97M-V": -144.5, "PBE0-D3(BJ)": -134.3, "r²SCAN-D4": -149.1, "ωB97M(2)": -143.7, "CCSD(T)": -145.2}, {"member": "SiH3(NEt2) (Z = NEt2, diethylamido)", "note": "It's within the check.", "ωB97M-V": -145.9, "PBE0-D3(BJ)": -135.6, "r²SCAN-D4": -150.4, "ωB97M(2)": -145.0, "CCSD(T)": -146.4}, {"member": "SiH3(NiPr2) (Z = NiPr2, diisopropylamido)", "note": "It's within the check.", "ωB97M-V": -145.6, "PBE0-D3(BJ)": -135.0, "r²SCAN-D4": -150.3, "ωB97M(2)": -144.6, "CCSD(T)": -146.0}, {"member": "SiH3(NsBu2) (Z = NsBu2, di-sec-butylamido)", "note": "It's within the check.", "ωB97M-V": -146.3, "PBE0-D3(BJ)": -135.5, "r²SCAN-D4": -151.1, "ωB97M(2)": -145.1, "CCSD(T)": -146.4}, {"member": "SiH3(NSi2H6) (Z = NSi2H6, disilylamido)", "note": "It's within the check.", "ωB97M-V": -137.2, "PBE0-D3(BJ)": -126.9, "r²SCAN-D4": -142.2, "ωB97M(2)": -136.1, "CCSD(T)": -137.8}], "agreement": {"margin": 4.0, "all methods": {"on_each_member's_sign": {"agree": 9, "disagree": 0}, "on_each_pair's_order": {"agree": 29, "disagree": 0, "too_close_to_tell": 7}}, "PBE0-D3(BJ) against ωB97M-V": {"on_each_member's_sign": {"agree": 9, "disagree": 0}, "on_each_pair's_order": {"agree": 29, "disagree": 0, "too_close_to_tell": 7}, "mean_difference": 10.3, "mean_absolute_difference_as_percent_of_the_mean_size": 7.9, "mean_absolute_difference_in_changes_between_members_as_percent_of_their_mean_size": 1.3}, "r²SCAN-D4 against ωB97M-V": {"on_each_member's_sign": {"agree": 9, "disagree": 0}, "on_each_pair's_order": {"agree": 29, "disagree": 0, "too_close_to_tell": 7}, "mean_difference": -4.7, "mean_absolute_difference_as_percent_of_the_mean_size": 3.6, "mean_absolute_difference_in_changes_between_members_as_percent_of_their_mean_size": 3.2}, "ωB97M(2) against ωB97M-V": {"on_each_member's_sign": {"agree": 9, "disagree": 0}, "on_each_pair's_order": {"agree": 29, "disagree": 0, "too_close_to_tell": 7}, "mean_difference": 1.03, "mean_absolute_difference_as_percent_of_the_mean_size": 0.8, "mean_absolute_difference_in_changes_between_members_as_percent_of_their_mean_size": 1.5}, "CCSD(T) against ωB97M-V": {"on_each_member's_sign": {"agree": 9, "disagree": 0}, "on_each_pair's_order": {"agree": 29, "disagree": 0, "too_close_to_tell": 7}, "mean_difference": -0.578, "mean_absolute_difference_as_percent_of_the_mean_size": 0.4, "mean_absolute_difference_in_changes_between_members_as_percent_of_their_mean_size": 2.7}}}, {"quantity": "the saddle point's enthalpy over the separate reactants at 298 K, in kJ/mol", "methods_and_checks": ["Single points, in Gaussian bases, on PBE0-D3(BJ) structures, with shared vibrational and spin–orbit terms. CCSD(T) is in a triple-zeta basis, with MP2's correction to quadruple zeta. A member may never have been made. The check that follows covers only the members that are marked as within it. A check on 9 measured activation energies (of β-hydride elimination from alkyls of B, Al and Ga, and of the decay of SiH4, Si2H6 and GeH4) missed its marks, as only 5 gave a saddle in PBE0. With ωB97M-V added for such saddles, 9 of the same cases give one, and ωB97M-V is off by a mean of 10 kJ/mol (6.3%), and most on Si2H6, whose saddle lies under its products. Its changes between like molecules are 83% off, and too few are clear for a verdict. Any complex of the two reactants isn't calculated here. Where a Lewis acid meets a base such as NH3 or H2O, the barrier from their complex can be higher by 100 kJ/mol or more."], "members": [{"member": "SiH4 (Z = H)", "ωB97M-V": 128.3, "PBE0-D3(BJ)": 122.7, "r²SCAN-D4": 112.6, "ωB97M(2)": 135.6, "CCSD(T)": 141.1}, {"member": "SiH3Me (Z = Me)", "ωB97M-V": 119.5, "PBE0-D3(BJ)": 114.6, "r²SCAN-D4": 103.4, "ωB97M(2)": 127.1, "CCSD(T)": 132.9}, {"member": "SiH3(SiH3) (Z = SiH3, silyl)", "ωB97M-V": 128.2, "PBE0-D3(BJ)": 123.9, "r²SCAN-D4": 113.2, "ωB97M(2)": 135.5, "CCSD(T)": 141.9}, {"member": "SiH3Cl (Z = Cl)", "ωB97M-V": 113.0, "PBE0-D3(BJ)": 106.6, "r²SCAN-D4": 96.1, "ωB97M(2)": 120.2, "CCSD(T)": 125.8}, {"member": "SiH3(NMe2) (Z = NMe2, dimethylamido)", "ωB97M-V": 99.2, "PBE0-D3(BJ)": 93.2, "r²SCAN-D4": 81.7, "ωB97M(2)": 105.8, "CCSD(T)": 112.0}, {"member": "SiH3(NEt2) (Z = NEt2, diethylamido)", "ωB97M-V": 93.1, "PBE0-D3(BJ)": 89.2, "r²SCAN-D4": 75.6, "ωB97M(2)": 99.6, "CCSD(T)": 105.0}, {"member": "SiH3(NiPr2) (Z = NiPr2, diisopropylamido)", "ωB97M-V": 98.2, "PBE0-D3(BJ)": 94.3, "r²SCAN-D4": 81.1, "ωB97M(2)": 105.0, "CCSD(T)": 110.4}, {"member": "SiH3(NsBu2) (Z = NsBu2, di-sec-butylamido)", "ωB97M-V": 105.7, "PBE0-D3(BJ)": 100.1, "r²SCAN-D4": 90.0, "ωB97M(2)": 112.1, "CCSD(T)": 118.0}, {"member": "SiH3(NSi2H6) (Z = NSi2H6, disilylamido)", "ωB97M-V": 103.7, "PBE0-D3(BJ)": 99.6, "r²SCAN-D4": 87.1, "ωB97M(2)": 110.8, "CCSD(T)": 116.8}], "agreement": {"margin": 4.0, "all methods": {"on_each_member's_sign": {"agree": 9, "disagree": 0}, "on_each_pair's_order": {"agree": 32, "disagree": 0, "too_close_to_tell": 4}}, "PBE0-D3(BJ) against ωB97M-V": {"on_each_member's_sign": {"agree": 9, "disagree": 0}, "on_each_pair's_order": {"agree": 32, "disagree": 0, "too_close_to_tell": 4}, "mean_difference": -4.97, "mean_absolute_difference_as_percent_of_the_mean_size": 4.5, "mean_absolute_difference_in_changes_between_members_as_percent_of_their_mean_size": 7.3}, "r²SCAN-D4 against ωB97M-V": {"on_each_member's_sign": {"agree": 9, "disagree": 0}, "on_each_pair's_order": {"agree": 33, "disagree": 0, "too_close_to_tell": 3}, "mean_difference": -16.5, "mean_absolute_difference_as_percent_of_the_mean_size": 15.0, "mean_absolute_difference_in_changes_between_members_as_percent_of_their_mean_size": 6.8}, "ωB97M(2) against ωB97M-V": {"on_each_member's_sign": {"agree": 9, "disagree": 0}, "on_each_pair's_order": {"agree": 33, "disagree": 0, "too_close_to_tell": 3}, "mean_difference": 6.98, "mean_absolute_difference_as_percent_of_the_mean_size": 6.4, "mean_absolute_difference_in_changes_between_members_as_percent_of_their_mean_size": 3.2}, "CCSD(T) against ωB97M-V": {"on_each_member's_sign": {"agree": 9, "disagree": 0}, "on_each_pair's_order": {"agree": 33, "disagree": 0, "too_close_to_tell": 3}, "mean_difference": 12.8, "mean_absolute_difference_as_percent_of_the_mean_size": 11.6, "mean_absolute_difference_in_changes_between_members_as_percent_of_their_mean_size": 4.4}}}]}